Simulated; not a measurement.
{"material": "amorphous WO₃", "defect": "interstitial Na", "method": "These results are calculated by density functional theory, in the hybrid HSE06 unless a key names another functional. The film is modelled by 6 periodic cells, with no surface, which were chosen from 7 for a low energy and a wide gap. First the learned potential PET-MAD-S 1.6 quenched them from the melt at about 70 K/ps, with springs to keep hot anions from pairing. r²SCAN then aged each by keeping whichever of over 100 local disturbances lowered it, and r²SCAN+rVV10 relaxed it to zero stress. Plain r²SCAN then relaxed its atoms once more. Each site is a random hollow of a cell. The film only relaxes about the defect, and isn't melted or annealed with it, so an impurity that was there during growth may be bonded otherwise. The search can move the defect by a bond or more, and to another place at each charge. Our plane-wave PAW DFT code relaxed each charge at fixed volume and spin, first in r²SCAN (500 eV) from distorted starts and from the neighbouring charges' structures, and then in HSE06 (450 eV) from the best of those, at Γ. Spin–orbit coupling and zero-point motion are left out. Charged cells have Kumagai and Oba's correction, and vertical levels that of Gake et al., both in our own code, with the film's dielectric constants from perturbation theory in r²SCAN, at Γ in one to three of its cells.", "known_error": "In our tests, mostly on vacancies, H and main-group guests in oxides and nitrides, a site's thermodynamic level in HSE06 moved by 0.05 eV in VASP at the same structures (root mean square), by 0.2 in a cell four times as large, and by 0.2 with 60% more starts, which moved a mean of six sites by 0.1. Most hardly moved, and a few by 1 eV or more. Those starts moved HSE06's vertical levels by 0.4 eV, and formation energies in both HSE06 and r²SCAN by 0.2, apart from two sites in Si₃N₄. Where we compared them, HSE06's gaps of such cells lay from about 1.5 eV under measured ones (SiO₂ and AlN) to about 1 over (Nb₂O₅), so whether a level near an edge is in a real film's gap isn't settled.", "check_against_measurements": "In HSE06, eleven vertical levels in amorphous oxides were 0.9 eV from measured absorption, photoemission and detrapping energies (root mean square), which misses our bar of 0.6, though an absorption also has the attraction that these leave out. The error in a change was 1.2 eV, against 2.1 for predicting none. HSE06's thermodynamic levels in two silicate glasses failed against redox potentials in melts: under 80% of pairs were in order, and changes were worse than predicting none. A melt compensates each charge and these cells don't, and the errors follow the defect's charge, by about 1 eV for each unit.", "definitions": "A level is the Fermi level at which two relaxed charges are equal in energy, whatever barrier lies between them. A vertical level keeps the atoms of its first charge, and has no attraction between electron and hole. Each method's edges are its own highest filled and lowest empty levels of the same cell with nothing added. They can be tail states, and they and the film's own traps can lie on the miscoordinated atoms that a fast quench leaves. U is the level at which a charge gains an electron less that at which it loses one. It is given only at sites where every carrier is on or beside the defect, and the spin on the Na changes in both steps with no bond between anions made or broken, so its mean needn't be the difference of the mean levels. A carrier counts as spread if under about half of it lies in a sphere of 15 atoms' volume. So small a cell can't hold a shallow, hydrogen-like state. A state with no unpaired electron is spin-restricted. Each method has its own state of each charge, which is the lowest that it found, except that one with a spread carrier has to be 0.7 eV lower to count, and one with a carrier trapped elsewhere 0.5 eV. Charges that weren't tried can be lower, as the film itself can trap further carriers. A bond is any contact within 0.45 Å of the covalent radii's sum that no third atom bridges at over 80°. Formation energies have the Fermi level at the method's own valence edge, and exchange atoms with bcc Na. They leave out what the glass itself gained, where undoing the defect shows a gain. If the Na held all the change, its formal valence would be the charge. An atom's spin or share is that in its Voronoi cell.", "charges_tried": ["+1", "0"], "site": "5 of 6", "place_angstrom": [11.01, 2.46, 4.54], "the_host_cells_atoms_by_number_of_bonds_in_r2scan": {"O": {"1": 19, "2": 59, "3": 2, "4": 1}, "W": {"4": 2, "5": 11, "6": 14}}, "structure_before_relaxing_made_from_the_r2scan_host": {"lattice_angstrom": [[13.374, -1.443, -0.63], [-1.447, 11.248, -0.849], [-0.595, -0.816, 14.211]], "positions_angstrom": {"O1": [7.93, -0.95, 10.58], "O2": [1.66, 8.28, 4.82], "O3": [2.89, 4.2, 7.18], "O4": [11.06, 7.32, 10.98], "O5": [3.67, 4.47, -1.03], "O6": [5.8, 1.0, 13.65], "O7": [8.21, 0.71, 8.37], "O8": [-0.3, 8.32, -0.33], "O9": [2.09, 5.77, 5.51], "O10": [-0.54, 13.14, 4.36], "O11": [12.19, 4.43, -0.32], "O12": [3.42, 1.21, 6.12], "O13": [3.46, 5.69, 9.43], "O14": [5.84, 3.75, 13.63], "O15": [7.84, 7.04, 8.69], "O16": [6.9, 5.35, 4.56], "O17": [5.08, 8.54, 5.08], "O18": [1.64, 6.69, -0.65], "O19": [-0.4, 6.8, 5.9], "O20": [3.27, 6.13, 12.15], "O21": [5.88, 5.68, 10.24], "O22": [7.92, 1.1, 1.67], "O23": [0.51, 3.39, 12.7], "O24": [0.62, 9.84, 10.34], "O25": [-3.66, 6.85, 10.05], "O26": [6.2, 7.37, 2.68], "O27": [7.21, 4.53, 8.21], "O28": [2.78, 0.08, 9.19], "O29": [3.03, 1.44, 2.77], "O30": [1.18, 8.39, 12.4], "O31": [1.45, 4.8, 10.67], "O32": [3.33, 8.43, 0.15], "O33": [3.04, 2.9, 9.39], "O34": [4.44, 5.93, 4.45], "O35": [-1.07, 6.34, 11.54], "O36": [5.82, 9.74, 0.2], "O37": [1.35, 10.52, 0.43], "O38": [5.23, 7.59, 11.85], "O39": [3.17, 3.33, 4.43], "O40": [10.3, -0.29, 13.79], "O41": [6.89, 9.04, 7.17], "O42": [3.28, 7.71, 6.97], "O43": [6.28, 10.46, 12.46], "O44": [9.88, 5.69, 12.91], "O45": [1.31, 8.28, 1.88], "O46": [0.8, 8.83, 7.28], "O47": [7.24, 1.49, 10.84], "O48": [0.71, 10.76, 3.5], "O49": [3.08, -0.27, 13.44], "O50": [-1.12, 8.32, 9.1], "O51": [8.71, 9.03, 11.07], "O52": [9.65, 8.48, 6.99], "O53": [9.69, 0.83, 11.44], "O54": [10.35, 3.34, 11.51], "O55": [5.14, 7.86, 8.94], "O56": [5.92, 6.74, 6.68], "O57": [3.69, 9.47, 12.51], "O58": [5.3, 1.23, 9.15], "O59": [9.88, 8.29, 13.41], "O60": [4.44, -0.23, 11.14], "O61": [8.25, 2.56, 13.21], "O62": [5.25, 0.45, 1.33], "O63": [0.55, 3.44, 8.47], "O64": [4.39, 2.77, 0.71], "O65": [1.24, 6.07, 7.99], "O66": [1.91, 1.93, 0.27], "O67": [0.2, -0.36, 9.06], "O68": [4.63, 2.32, 11.52], "O69": [2.16, 1.4, 11.48], "O70": [-0.5, 0.79, 12.27], "O71": [8.54, 5.88, 6.47], "O72": [5.73, 7.0, 0.08], "O73": [8.07, 6.54, 11.33], "O74": [2.95, 8.22, 10.38], "O75": [3.34, 9.81, 3.1], "O76": [7.71, 7.84, 4.97], "O77": [8.01, 3.16, 5.9], "O78": [7.95, 3.98, 10.74], "O79": [5.28, 4.11, 6.17], "O80": [11.86, 4.17, 8.28], "O81": [4.6, 10.06, 7.61], "W82": [3.67, 4.66, 5.5], "W83": [8.65, 2.47, 11.57], "W84": [4.74, 2.51, 13.33], "W85": [8.14, 7.74, 6.88], "W86": [-2.12, 6.05, 13.2], "W87": [4.94, 8.34, 6.91], "W88": [11.49, 5.44, 9.33], "W89": [2.47, 1.43, 4.72], "W90": [1.18, 7.13, 6.41], "W91": [7.0, 0.33, 0.49], "W92": [0.9, 1.63, 12.73], "W93": [4.37, 6.98, 10.23], "W94": [9.6, 7.51, 11.92], "W95": [9.35, -0.67, 12.45], "W96": [2.31, 9.73, 11.35], "W97": [3.53, 1.15, 1.07], "W98": [1.75, 9.27, 3.33], "W99": [6.15, 7.06, 4.34], "W100": [7.21, 4.58, 6.31], "W101": [3.75, 1.37, 10.01], "W102": [1.88, 4.44, 8.73], "W103": [7.6, 5.56, 9.77], "W104": [1.95, 4.88, 12.42], "W105": [5.0, 8.32, -0.67], "W106": [-0.01, 9.82, 8.62], "W107": [1.42, 8.78, -0.11], "W108": [7.07, 0.12, 9.47], "Na109": [11.01, 2.46, 4.54]}}, "gap_in_hse06_ev": 3.59, "gap_in_r2scan_ev": 2.62, "levels": [{"charges": "+1/0", "above_valence_edge_in_hse06_ev": 3.13, "below_conduction_edge_in_hse06_ev": 0.46, "above_valence_edge_in_r2scan_ev": 2.47, "notes_on_hse06": ["Here a carrier lies mainly on the film's atoms beyond the defect's first neighbours at charge 0, in a trap that the film has anyway or that the defect made."]}], "gained_by_the_glass_itself_in_hse06_ev": 0.13, "states_in_hse06": [{"charge": "+1", "unpaired_electrons": 0, "lowest_of_the_charges_tried_at_fermi_levels": "below 3.13 eV", "formation_energy_in_r2scan_ev": -5.55, "correction_included_in_hse06_ev": 0.26, "bonds_of_the_added_Na": "O at 2.31, O at 2.34, O at 2.57 Å", "unpaired_electrons_tried_in_either_method": [0], "starts": {"HSE06": 2, "r²SCAN": 8}, "largest_force_ev_per_angstrom": 0.016, "relaxed_positions_of_atoms_that_moved_over_0.15_angstrom": {"O1": [7.81, -0.89, 10.34], "O2": [1.39, 8.11, 4.75], "O3": [3.32, 4.34, 7.31], "O4": [10.68, 8.27, 13.12], "O5": [3.54, 4.37, -1.05], "O6": [5.7, 1.01, 13.85], "O7": [8.35, 0.71, 8.17], "O9": [2.29, 5.69, 5.59], "O12": [3.23, 1.09, 6.17], "O13": [3.78, 5.64, 9.63], "O14": [5.6, 3.74, 13.81], "O15": [8.18, 7.23, 8.41], "O16": [7.02, 5.37, 4.43], "O17": [5.12, 8.52, 4.87], "O19": [-0.22, 6.35, 6.17], "O20": [3.25, 6.08, 12.35], "O21": [6.3, 6.15, 10.12], "O22": [7.61, 1.08, 2.03], "O24": [0.66, 9.69, 10.33], "O25": [-3.43, 6.78, 9.65], "O26": [6.17, 7.27, 2.53], "O27": [7.41, 4.75, 8.05], "O29": [2.81, 1.41, 2.78], "O34": [4.52, 5.81, 4.38], "O35": [-1.22, 6.38, 11.51], "O36": [5.69, 9.76, 0.31], "O39": [3.27, 3.22, 4.56], "O40": [10.37, 0.1, 14.25], "O41": [6.94, 9.11, 6.92], "O42": [3.33, 7.82, 6.75], "O43": [6.28, 10.68, 12.84], "O44": [9.83, 5.68, 13.08], "O47": [7.29, 1.66, 10.51], "O48": [0.53, 10.75, 3.53], "O50": [-0.87, 8.04, 9.08], "O51": [8.53, 9.2, 11.68], "O52": [9.69, 8.78, 6.51], "O53": [9.48, 0.9, 11.74], "O55": [5.13, 7.98, 8.75], "O56": [6.0, 6.81, 6.5], "O59": [8.09, 7.7, 13.95], "O61": [7.9, 2.84, 12.97], "O62": [5.04, 0.43, 1.41], "O63": [0.86, 3.6, 8.2], "O64": [4.18, 2.71, 0.74], "O65": [1.62, 6.17, 8.11], "O66": [1.78, 1.85, 0.19], "O67": [0.16, -0.66, 9.14], "O70": [-0.62, 0.85, 12.17], "O71": [8.72, 6.05, 6.22], "O73": [8.8, 6.72, 10.94], "O75": [3.13, 9.76, 3.24], "O76": [7.73, 7.9, 4.7], "O77": [8.38, 3.32, 5.84], "O78": [8.09, 4.18, 10.53], "O79": [5.55, 4.05, 6.04], "O80": [12.08, 3.77, 8.21], "O81": [4.68, 10.15, 7.28], "W82": [3.91, 4.58, 5.51], "W83": [8.53, 2.63, 11.43], "W84": [4.62, 2.45, 13.43], "W85": [8.25, 7.92, 6.57], "W87": [5.0, 8.41, 6.7], "W88": [11.68, 5.16, 9.13], "W90": [1.32, 7.02, 6.41], "W91": [6.84, 0.34, 0.75], "W93": [4.55, 7.13, 10.16], "W94": [9.18, 7.59, 12.66], "W95": [9.39, -0.41, 12.99], "W97": [3.32, 1.11, 1.08], "W98": [1.53, 9.23, 3.35], "W99": [6.2, 7.03, 4.18], "W100": [7.47, 4.69, 6.18], "W102": [2.17, 4.5, 8.77], "W103": [7.95, 5.84, 9.57], "W106": [0.13, 9.74, 8.59], "W108": [7.12, 0.19, 9.21], "Na109": [12.34, 2.58, 6.24]}}, {"charge": "0", "unpaired_electrons": 1, "carriers": "some trapped elsewhere in the film", "lowest_of_the_charges_tried_at_fermi_levels": "above 3.13 eV", "formation_energy_in_r2scan_ev": -3.08, "bonds_of_the_added_Na": "O at 2.29, O at 2.33, O at 2.52 Å", "atoms_with_most_spin": [{"atom": "W97", "spin": 0.48, "from_the_added_atom_angstrom": 7.8, "bonds": "O at 1.80, O at 1.92, O at 1.94, O at 1.97, O at 1.99, O at 1.99 Å"}, {"atom": "W91", "spin": 0.12, "from_the_added_atom_angstrom": 8.1, "bonds": "O at 1.67, O at 1.87, O at 1.90, O at 1.96, O at 2.00, O at 2.35 Å"}, {"atom": "W107", "spin": 0.11, "from_the_added_atom_angstrom": 8.4, "bonds": "O at 1.78, O at 1.82, O at 1.82, O at 1.94, O at 2.06, O at 2.11 Å"}], "unpaired_electrons_tried_in_either_method": [1], "starts": {"HSE06": 3, "r²SCAN": 19}, "largest_force_ev_per_angstrom": 0.018, "relaxed_positions_of_atoms_that_moved_over_0.15_angstrom": {"O1": [7.84, -0.86, 10.31], "O2": [1.39, 8.13, 4.77], "O3": [3.34, 4.36, 7.32], "O4": [10.68, 8.25, 13.1], "O6": [5.75, 0.98, 13.79], "O7": [8.32, 0.75, 8.12], "O9": [2.28, 5.7, 5.6], "O12": [3.26, 1.08, 6.16], "O13": [3.8, 5.64, 9.63], "O14": [5.62, 3.69, 13.98], "O15": [8.19, 7.25, 8.37], "O16": [7.0, 5.4, 4.4], "O17": [5.1, 8.55, 4.88], "O19": [-0.23, 6.37, 6.18], "O20": [3.21, 6.19, 12.29], "O21": [6.31, 6.15, 10.07], "O22": [7.65, 1.04, 2.06], "O24": [0.64, 9.68, 10.35], "O25": [-3.4, 6.82, 9.64], "O26": [6.11, 7.31, 2.52], "O27": [7.44, 4.76, 8.0], "O29": [2.81, 1.41, 2.8], "O39": [3.25, 3.23, 4.58], "O40": [10.37, 0.11, 14.29], "O41": [6.94, 9.13, 6.89], "O42": [3.33, 7.82, 6.76], "O43": [6.3, 10.68, 12.84], "O44": [9.79, 5.69, 13.04], "O47": [7.32, 1.69, 10.49], "O48": [0.52, 10.75, 3.54], "O50": [-0.83, 8.02, 9.08], "O51": [8.55, 9.22, 11.68], "O52": [9.68, 8.81, 6.46], "O53": [9.47, 0.93, 11.77], "O55": [5.14, 8.0, 8.74], "O56": [6.01, 6.83, 6.49], "O59": [8.1, 7.71, 13.95], "O61": [7.91, 2.92, 12.94], "O62": [5.09, 0.45, 1.42], "O63": [0.87, 3.61, 8.19], "O64": [4.16, 2.74, 0.69], "O65": [1.63, 6.17, 8.11], "O66": [1.75, 1.86, 0.15], "O67": [0.15, -0.69, 9.15], "O68": [4.58, 2.2, 11.62], "O70": [-0.67, 0.92, 12.16], "O71": [8.72, 6.08, 6.16], "O73": [8.78, 6.75, 10.92], "O75": [3.12, 9.76, 3.22], "O76": [7.71, 7.94, 4.68], "O77": [8.39, 3.35, 5.78], "O78": [8.11, 4.2, 10.48], "O79": [5.56, 4.06, 6.01], "O80": [12.08, 3.76, 8.22], "O81": [4.67, 10.17, 7.29], "W82": [3.91, 4.59, 5.52], "W83": [8.56, 2.66, 11.42], "W84": [4.66, 2.42, 13.5], "W85": [8.25, 7.94, 6.55], "W87": [5.0, 8.43, 6.71], "W88": [11.7, 5.16, 9.14], "W90": [1.32, 7.03, 6.43], "W91": [6.84, 0.33, 0.78], "W93": [4.53, 7.15, 10.15], "W94": [9.18, 7.6, 12.64], "W95": [9.4, -0.4, 13.01], "W97": [3.3, 1.06, 1.11], "W98": [1.53, 9.23, 3.36], "W99": [6.17, 7.06, 4.17], "W100": [7.48, 4.71, 6.14], "W102": [2.18, 4.51, 8.78], "W103": [7.96, 5.85, 9.54], "W106": [0.15, 9.77, 8.6], "W108": [7.12, 0.23, 9.2], "Na109": [12.37, 2.63, 6.25]}}]}